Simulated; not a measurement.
{"formula": "As4S3", "space_group": "Pnma", "property": "the elastic constants, and the bulk, shear and Young's moduli", "method": {"name": "small strains, starting from the crystal as relaxed in rev-vdW-DF2", "program": "VASP 6.6.1", "run_in": "rev-vdW-DF2", "as_run": ["VASP strained the relaxed crystal, in rev-vdW-DF2."], "in_general": "The cell is strained slightly along each independent direction, its atoms are relaxed, and the elastic constants are read from the stresses, in the ground state's own method and magnetic order. The moduli are Hill's means for a dense polycrystal at 0 K. They say how a perfect crystal gives at first, and nothing of when it yields or breaks. Our DFT code, VASP or ABINIT gives the forces and stresses, and our own scripts fit the constants to them. Outside our DFT code they also relax the atoms, and they correct VASP's stress for its cutoff.", "caveats": ["The moduli of chains, molecules or separate atoms can depend strongly on how dispersion forces are treated. In our tests on seven such crystals, rVV10 multiplied r²SCAN's bulk modulus by 1.0 to 2.1, most in a noble gas and least in those with hydrogen bonds.", "Another known form has the same space group, so a measurement may be of that."]}, "notes": ["VASP strained the relaxed crystal, in rev-vdW-DF2.", "The moduli of chains, molecules or separate atoms can depend strongly on how dispersion forces are treated. In our tests on seven such crystals, rVV10 multiplied r²SCAN's bulk modulus by 1.0 to 2.1, most in a noble gas and least in those with hydrogen bonds."], "structure": {"cell": {"a": 9.034, "b": 7.965, "c": 10.227}, "sites": [["As", "4c", 0.03, 0.25, 0.0747], ["As", "4c", 0.159, 0.25, 0.5594], ["As", "8d", 0.1425, 0.5911, 0.7772], ["S", "4c", 0.4038, 0.25, 0.6137], ["S", "8d", 0.1673, 0.0359, 0.4119]], "relaxed_in": "rev-vdW-DF2", "starting_structure": "a measured one from the Crystallography Open Database"}, "values": {"bulk_modulus_in_GPa": 10, "shear_modulus_in_GPa": 6, "Young's_modulus_in_GPa": 14}, "notes_on_the_results": {"notes": ["Elastic constants in GPa (atoms relaxed under strains of about 1%, x along a and y in the plane of a and b): C₁₁ = 17.6, C₁₂ = 7.6, C₁₃ = 6.7, C₂₂ = 13.1, C₂₃ = 9.0, C₃₃ = 14.0, C₄₄ = 7.8, C₅₅ = 9.1, C₆₆ = 7.2.", "A polycrystal, by Hill's mean: bulk modulus 10.1 GPa, shear modulus 5.5 GPa, Young's modulus 14.0 GPa, Poisson's ratio 0.27."]}, "run_times": {"this_calculation": ["The learned potential PET-OMat, finite-difference Hessian to precondition DFT's relaxation, 7 runs (28 atoms): 10 to 14 s each on 4 vCPUs (AMD EPYC), summing to 90 s.", "VASP, rev-vdW-DF2 relaxation in a fixed cell for the elastic constants, 7 runs (28 atoms, 36 k-points): from 6.1 min (2 steps) to 20 min (6 steps) on 32 vCPUs, summing to 94 min.", "Together these used 50 vCPU-hours."]}}